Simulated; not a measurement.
{"formula": "NbVB3", "space_group": "Cmcm", "property": "optical response and colour of a metal", "method": {"name": "r²SCAN", "program": "dft", "known_error": "In our tests on 21 metals, its reflectance near 633 nm missed the measured one by 4 percentage points in the median, but by 19 to 28 in copper, TiN and AuAl₂, and in an earlier test by 38 in VN."}, "notes": ["The spectrum is that of independent particles, without local fields or spin–orbit coupling. The free electrons' damping isn't calculated, but taken as 0.1 eV. The transitions between bands are smeared by 0.1 eV, and their lifetimes, which would smooth peaks and dips, are left out.", "A reflectance is a flat surface's at normal incidence, and the colour is that of its mirror reflection in daylight. They and ε are means over polarisations. The film is free-standing and has that mean ε, and the sunlight is AM1.5G. The sphere is far smaller than the wavelength, and a value for a range is a mean over photon energy.", "The lowest plasmon is taken as the first energy at which ε₁ rises through zero with an ε₂ under 2, or under 5 if that zero is sharp. The strongest peak of energy loss can lie far higher. Over 8 eV ε₁ often grazes zero, so the plasmon can be many eV wide, and another zero could have counted. Its energy hasn't been tested against measurement."], "structure": {"cell": {"a": 3.2, "b": 18.771, "c": 3.053}, "sites": [["Nb", "4c", 0, 0.0726, 0.25], ["V", "4c", 0, 0.7946, 0.25], ["B", "4c", 0, 0.3777, 0.25], ["B", "4c", 0, 0.4759, 0.25], ["B", "4c", 0, 0.673, 0.25]], "relaxed_in": "r²SCAN", "starting_structure": "a calculated one from the Alexandria database"}, "values": {"unscreened_plasma_energy_of_free_electrons_eV": 4.82, "least_unscreened_plasma_energy_over_polarisations_eV": 4.32, "polarisation_of_plasmon_and_onset": "along c", "lowest_plasmon_eV": 23.4, "interband_onset_eV": null, "reflectance_percent": {"450 nm": 50, "550 nm": 56, "633 nm": 57, "650 nm": 58}, "permittivity_at_633_nm": {"ε1": -2.0, "ε2": 22}, "interband_ε2": {"0.5 eV": 92, "0.75 eV": 65, "1 eV": 43, "1.25 eV": 29, "1.5 eV": 27, "2 eV": 22, "3 eV": 14, "5 eV": 11}, "plasmonic_quality_−ε1/ε2_at_633_nm": 0.09, "colour_CIELAB": {"L*": 79, "a*": 0, "b*": 6, "C*": 6}, "sunlight_absorbed_by_an_opaque_piece_percent": 38, "daylight_through_a_10_nm_film_percent": 22, "width_of_hyperbolic_range_eV": 0.0, "absorption_of_a_small_sphere_in_water_um2_per_um3": {"400 to 700 nm": 15, "700 to 1350 nm": 4.6}, "mean_interband_ε2_from_800_to_2500_nm": 48}, "ground_state": {"method": "r²SCAN", "program": "dft", "energy_above_hull_meV_per_atom": 11, "magnetic_order": "none"}, "notes_on_the_results": {"notes": ["The free electrons' plasma energy is 4.82 eV (4.7 along a, 4.3 along b and 5.4 along c). The plasmon is given for light polarised along c, where the crystal conducts best. That polarisation's ε₁ first rises through zero at 2.75 eV, but with an ε₂ of 12 that is too damped to count as a plasmon. The lowest zero that is sharp, or has little loss, is the plasmon at 23.40 eV.", "For light polarised along c, the ε₂ of the transitions between bands is already over 1 at 0.3 eV, the lowest energy that is looked at, so no onset is given. A clear window, in which it stays under 1 just above the plasmon, is looked for only where the plasmon lies under 5 eV.", "The absorption of a small sphere of it in water has no strong, clear peak between 0.5 and 5 eV, but rises to 43 μm² per μm³ by 5 eV. The sphere's plasmon needs ε₁ near −3.5 and a small ε₂.", "From 4.29 eV to 5.73 eV, ε₁ is negative for one polarisation and positive for another, and that is the widest of several such stretches. But to count as hyperbolic it has to be larger in size than ε₂ in both, and no such range is 0.05 eV wide. Within that stretch it comes nearest at 5.16 eV, where ε is −1.0 + 10i along a, 1.0 + 11i along b and 2.3 + 9.4i along c."]}, "run_times": {"this_property": ["r²SCAN single point with independent-particle optics (10 atoms, 630 k-points, 315-point k-mesh for the optics, 90 bands, k·p interpolation between the k-points): 75 s on 4 vCPUs (AMD EPYC)."]}}